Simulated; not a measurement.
{"formula": "Ag2OF2", "space_group": "C2/m", "property": "orbital make-up of the electronic states", "method": {"name": "r²SCAN, with Löwdin's projections of the states", "program": "our DFT code", "known_error": "In our tests on 61 crystals, our DFT code and VASP agreed within 0.05 eV on a centre and 1 point on a share nine times in ten, but another choice of orbitals often changes a share by 10 to 60% of itself, and typically moves a centre by 0.1 eV, or by 0.3 for an early metal's d and 0.7 for a metal's p."}, "notes": ["Our DFT code projects the states on free atoms' orbitals, made orthogonal by Löwdin's method, and our own script averages over energy, so counts and shares are approximate.", "A shell's centre is the mean energy of the middle 80% of its filled states, over all its element's atoms, and its marks are the means around their 10% and 90% points. Its count includes its share of the bonds, so a formally empty shell has one too.", "What a shell has below the lowest energy that is counted, as in the 2s bands of N, O and F, is left out, so its count can be short.", "Energies are from the valence-band top, and states are counted down to −12 eV. A shell may have gaps between its marks, so its centre is a mean and needn't be a level. Weight in a distant band can pull a mark far out, and the centre too.", "The shares of the highest filled and the lowest empty state are means over any states that are degenerate with them. Those within 0.3 eV can differ, since a flatter band nearby can outweigh that state.", "The rest of the states lies in shells that aren't named, such as most elements' outer s, or in no orbital, as between the atoms. Most metals' empty p shells aren't projected on, so their neighbours' counts and shares take in part of that weight.", "The remaining notes are on the crystal's structure and ground state.", "Where the moments lie on non-metals, the gap in r²SCAN can be far narrower than a hybrid functional's.", "r²SCAN can choose the wrong magnetic order, or give one to a crystal that really has none."], "structure": {"cell": {"a": 14.534, "b": 3.359, "c": 6.675, "beta": 107.65}, "sites": [["Ag", "4i", 0.1457, 0, 0.3418], ["Ag", "4i", 0.1722, 0, 0.864], ["O", "4i", 0.0021, 0, 0.5951], ["F", "4i", 0.3143, 0, 0.3796], ["F", "4i", 0.3621, 0, 0.9173]], "relaxed_in": "r²SCAN", "starting_structure": "a calculated one from the Alexandria database"}, "values": {"filled_shells": {"Ag 4d": {"electrons_per_atom": 9.8, "centre_eV": -1.84, "lower_mark_eV": -3.9, "upper_mark_eV": -0.8}, "O 2p": {"electrons_per_atom": 3.9, "centre_eV": -6.27, "lower_mark_eV": -8.7, "upper_mark_eV": -1.7}, "F 2p": {"electrons_per_atom": 5.7, "centre_eV": -3.97, "lower_mark_eV": -5.1, "upper_mark_eV": -1.1}}, "shares_within_0.3_eV_of_the_valence_band_top_percent": {"Ag 4d": 65, "F 2p": 30, "O 2p": 5, "the rest": 1}, "shares_within_0.3_eV_of_the_conduction_band_bottom_percent": {"O 2p": 58, "Ag 4d": 29, "F 2p": 7, "the rest": 7}, "shares_of_the_highest_filled_state_percent": {"Ag 4d": 65, "F 2p": 35}, "shares_of_the_lowest_empty_state_percent": {"O 2p": 50, "Ag 4d": 19, "F 2p": 3, "the rest": 28}}, "ground_state": {"method": "r²SCAN", "program": "our DFT code", "energy_above_hull_meV_per_atom": 63, "magnetic_order": "antiferromagnetic"}, "notes_on_the_results": {"notes": ["The remaining notes are on the crystal's structure and ground state.", "The crystal's relaxation began in space group P-1 with 10 atoms in the primitive cell, and ended within 0.03 Å of the higher symmetry of space group C2/m."]}, "run_times": {"this_property": ["Our DFT code, r²SCAN single point with density of states (20 atoms, 5×5×5 k-mesh, 648-point k-mesh for the density of states, spin-polarised): 2.5 min on 16 vCPUs (AMD EPYC)."]}}